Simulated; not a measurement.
{"formula": "BaNi(SO4)2", "space_group": "C2/m", "property": "surface energy and band edges", "of": {"face": "(1 1 -1)", "termination": "half a plane of BaO2, with SO at 1.31 Å beneath it as cut"}, "method": {"name": "r²SCAN+U (U = 2.4 eV on Ni) on a slab, with HSE06 for the band edges that are marked so", "program": "dft", "known_error": "Magnets with a gap are untested, and on ten faces of other crystals ionisation energies were on average 0.8 eV too low in r²SCAN and 0.4 eV off in HSE06, and up to 1.7 and 1.1 too low. No slab in those tests had a U."}, "notes": ["The slab was started in the crystal's magnetic order, and no other was tried at the face.", "The band edges are the crystal's own, and leave out the face's states in the gap.", "The moments are sizes, for each element's outermost atoms, however deep those lie. Each is within a sphere whose radius is about 0.4 of its atom's shortest bond, so a change in that bond at the face changes the value by that alone.", "The cut leaves half of one plane on each side, and a face that ends in a whole plane can have very different values.", "The cut breaks 11.9 Ba–O (2.74 to 3.11 Å) and 4.8 Ni–O (2.07 Å) bonds per nm², for the two new faces together.", "With a U, the d or f electrons at a face may have several states, and no other was sought.", "The slab is bare and stoichiometric. A learned potential (PET-OMat) chose its cut and starting positions, from which r²SCAN+U relaxed it, with its middle held. A reconstruction may have been missed.", "The remaining notes are on the crystal's structure and ground state.", "In our tests on oxides of divalent Mn or Ni, the gap in r²SCAN with a U was mostly too narrow, by up to 1.8 eV.", "r²SCAN+U can choose the wrong magnetic order, or give one to a crystal that really has none."], "values": {"surface_energy_J_per_m2": 0.57, "ionisation_energy_eV": 6.48, "electron_affinity_eV": 2.0, "ionisation_energy_hse06_eV": 7.23, "electron_affinity_hse06_eV": 1.48, "gap_at_face_eV": 3.26, "filled_surface_states_above_valence_top_eV": 0.41, "empty_surface_states_below_conduction_bottom_eV": 0.81, "tensile_surface_stress_averaged_over_directions_N_per_m": 0.2, "outer_atoms_move_out_from_slab_middle_A": {"Ba": -0.36, "O": {"least": -0.15, "greatest": 0.03}}, "moment_within_spheres_of_topmost_atoms_μB": {"Ni": 1.71}, "their_moment_within_spheres_in_the_crystal_μB": {"Ni": 1.74}}, "structure": {"cell": {"a": 8.174, "b": 5.219, "c": 7.735, "beta": 95.56}, "sites": [["Ba", "2a", 0, 0, 0], ["Ni", "2c", 0, 0, 0.5], ["S", "4i", 0.375, 0, 0.7051], ["O", "4i", 0.2444, 0, 0.5641], ["O", "4i", 0.3157, 0, 0.8813], ["O", "8j", 0.02, 0.268, 0.3053]], "relaxed_in": "r²SCAN+U (U = 2.4 eV on Ni)", "starting_structure": "a calculated one from the Alexandria database", "slab": {"atoms": 144, "thickness_A": 23.4, "surface_cell": {"a": 8.79, "b": 9.7, "gamma": 99.2}}}, "ground_state": {"method": "r²SCAN+U", "program": "dft", "energy_above_hull_meV_per_atom": 16, "magnetic_order": "antiferromagnetic"}, "run_times": {"this_property": ["The learned potential PET-OMat, first guess at the structure, which DFT may not use (24 atoms): 9 s on 4 vCPUs (AMD EPYC).", "The learned potential PET-OMat, screening and relaxations of candidate slabs, 4 runs: from 2.5 min (at most 96 atoms, 1 face) to 16 min (at most 96 atoms, 11 faces) on 16 vCPUs (AMD EPYC), summing to 30 min.", "r²SCAN+U relaxation in a fixed cell, 8 runs (4 k-points, spin-polarised, cell with vacuum): from 51 s (72 atoms, 7 steps) to 7.2 min (144 atoms, 7 steps) on 16 vCPUs, summing to 25 min.", "r²SCAN+U single point, 15 runs (spin-polarised): from 13 s (24 atoms, 54 k-points) to 11 min (144 atoms, 9 k-points, cell with vacuum) on 16 vCPUs, summing to 39 min.", "r²SCAN+U single point with band energies, 5 runs (spin-polarised): from 11 s (24 atoms, 32 k-points, bands at 1 k-point) to 27 min (144 atoms, 9 k-points, bands at 17 k-points, cell with vacuum) on 16 vCPUs, summing to 48 min.", "r²SCAN+U single point with band energies (24 atoms, 16 k-points, bands at 1 k-point, spin-polarised): 34 s on 4 vCPUs (Intel Xeon).", "HSE06 single point (24 atoms, 16 k-points, spin-polarised): 44 s on 16 vCPUs (AMD EPYC).", "HSE06 single point, 4 runs (4 k-points, spin-polarised, cell with vacuum): from 3.6 min to 7.8 min (both of those: 72 atoms) on 16 vCPUs, summing to 24 min.", "Together these used 44 vCPU-hours.", "These runs were for 4 cuts of its faces together."]}}